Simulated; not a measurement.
{"formula": "Ca2EuIrO6", "space_group": "R-3", "property": "Mössbauer parameters", "of": {"nucleus": "193Ir"}, "method": {"name": "r²SCAN", "program": "dft", "known_error": "These runs use the DFT code's usual PAW data, as the ground state did."}, "notes": ["The hyperfine field rests on the calculated magnetic order, leaves out its orbital and dipolar parts, which can be as large, and isn't given as a value. It has hardly been tested at this nucleus, and may be several times off.", "Spin–orbit coupling is left out, which can move the gradients at and beside Eu and Ir. In our tests it moved some heavy elements' by next to nothing, and Bi's in Bi₂Se₃ by over half.", "The gradients are those of the magnetic state, whose order, uneven filling of the orbitals or slight distortion can give a site a gradient or an asymmetry that the structure's symmetry forbids.", "The gradient at Ir depends on how its open d shell is filled, which spin–orbit coupling, left out here, can change. In our tests on four salts of Fe with nearly degenerate d orbitals, the splittings were mostly 1.6 to 3 times too large.", "The remaining notes are on the crystal's structure and ground state.", "r²SCAN can make the volume of a compound of divalent Eu 5% too small. It also binds trivalent Eu too weakly, by about 0.6 eV for each Eu atom beyond its usual error, in our test against measurement.", "The magnetic orders were compared without spin–orbit coupling, which is strong on Ir, and can change which is lowest.", "r²SCAN can give a metal moments that are too large, or that the real one lacks, and can choose the wrong order."], "caution": "The crystal's structure or ground state is in some doubt; see the notes after the results.", "structure": {"cell": {"a": 5.832, "c": 13.687}, "sites": [["Ca", "6c", 0, 0, 0.2739], ["Eu", "3a", 0, 0, 0], ["Ir", "3b", 0, 0, 0.5], ["O", "18f", 0.0401, 0.2909, 0.5834]], "relaxed_in": "r²SCAN", "starting_structure": "a calculated one, made by putting other elements into a structure from the Materials Project or the Crystallography Open Database and relaxing it with the learned potential PET-OMat"}, "values": {"sites": {"Ir": {"isomer_shift_mm_per_s": 0.09, "quadrupole_splitting_mm_per_s": -0.57, "Vzz_1e21_V_per_m2": -3.67, "asymmetry": 0, "Vzz_axis": "along c", "contact_hyperfine_field_T": null}}}, "ground_state": {"method": "r²SCAN", "program": "dft", "energy_above_hull_meV_per_atom": 61, "magnetic_order": "ferrimagnetic"}, "notes_on_the_results": {"notes": ["The parameters are for atoms at rest. Velocities are for the γ ray of 73 keV. The splitting has the sign of eQVzz, for the ground level's tabulated quadrupole moment Q of +751 mb (Stone, IAEA, INDC(NDS)-0833, 2021).", "At Ir the calculation gives a contact hyperfine field of +62.3 T, counted as positive along the crystal's net spin moment.", "By Löwdin's projections in the DFT code, Ir's d orbitals hold 6.71 electrons, and dxy + dx²−y² − (dxz + dyz)/2 − dz² is −0.04, with z along the axis of Vzz. These counts move charge from anions to cations, so they compare only between sites with like neighbours, and to about 0.03 electron. A positive imbalance makes Vzz more positive, but uneven p orbitals, which aren't counted, often outweigh it.", "The isomer shift is against Ir metal, from the density at the nucleus by a straight line that is fitted to the measured shifts of 7 sites. So few sites make the known error itself unsure, and five of them are complex ions, which we calculated in salts of our own choice.", "The remaining notes are on the crystal's structure and ground state.", "Its Eu has a moment of about 6 μB, which marks it as trivalent, or nearly so. The real trivalent ion has no moment in its ground state, since its orbital moment, which is left out here, cancels its spin. r²SCAN also puts its one empty majority-spin 4f level at or just above the Fermi level, which closes any real gap or makes it far too narrow.", "r²SCAN puts europium's filled 4f states too high, which often closes a gap, and then makes its magnetic order unreliable. In that functional the crystal's electrons nearly fill whole bands, so the real one may well be a semiconductor."]}, "run_times": {"this_property": ["r²SCAN single point with electric field gradients (10 atoms, 15×15×15 k-mesh, spin-polarised): 56 s on 16 vCPUs (Intel Xeon).", "r²SCAN single point with electric field gradients on a coarser k-mesh as a check (10 atoms, 11×11×11 k-mesh, spin-polarised): 45 s on 16 vCPUs (Intel Xeon).", "r²SCAN single point (10 atoms, 9×9×9 k-mesh, spin-polarised): 22 s on 16 vCPUs (AMD EPYC).", "Together these used 33 vCPU-minutes."]}}